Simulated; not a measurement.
{"formula": "CoCr2TiO6", "space_group": "R3", "property": "relaxed structure and formation energy", "method": {"name": "r²SCAN+U (U = 2.3 eV on Co, 1 eV on Cr and 1.4 eV on Ti)", "program": "dft", "known_error": "On oxides and halides with a U in our tests, it missed measured formation enthalpies by 0.03 eV per atom and volumes by 1% on average. Its competing phases and elements may have used one too. Put on one zero, their energies agreed within 0.13 meV per atom in nine of ten, but about one magnetic run in fifty ended in another state."}, "notes": ["A learned potential took the relaxation's first steps, and DFT finished it. No distortion of lower symmetry was looked for, except any that an order of spins or orbitals brings, so the crystal may be unstable against one.", "The hull is built from a list of measured and predicted phases of these elements, in the same method. Most of those were relaxed by a learned potential and then loosely by DFT, which in a few left the potential's cell as it was.", "The energies of the metals with a U, and of O₂, F₂ and Cl₂, each have a shift that is fitted to measured formation enthalpies.", "A label such as Cr1 counts that element's sites, in the structure's order.", "The formation energy is relative to Co's fitted energy, Cr's fitted energy, Ti's fitted energy and O₂'s fitted energy.", "Our list of phases has no other structure of this formula, so none was compared.", "In our tests on oxides, the gap in r²SCAN with a U missed measured ones by 0.5 eV on average, and was about as often too wide as too narrow.", "r²SCAN+U can choose the wrong magnetic order, or give one to a crystal that really has none."], "caution": "Some of these results are doubtful; see the notes after them.", "values": {"formation_energy_eV_per_atom": -2.425, "energy_above_hull_meV_per_atom": 56, "band_gap_eV": 2.53, "gap_is_direct": false, "least_direct_gap_eV": 2.55, "density_g_per_cm3": 5.09, "volume_Å3_per_atom": 10.01, "magnetic_order": "ferrimagnetic", "kind_of_order_is_decided_in_this_method": true, "net_moment_μB_per_formula_unit": 3.0, "dimensions_of_bonding": 3, "is_polar": true, "nearest_neighbours_Å": {"Ti–O": 1.89, "Cr–O": 1.96, "Co–O": 2.0}, "neighbours": {"Co": "6 O (3 at 2.00 and 3 at 2.24 Å) [CoO₆ octahedron, uneven bonds, angles 76 to 106°]", "Cr1": "6 O (3 at 1.96 and 3 at 2.04 Å) [CrO₆ octahedron, angles 84 to 99°]", "Cr2": "6 O (3 at 1.99 and 3 at 2.00 Å) [CrO₆ octahedron, angles 81 to 96°]", "Ti": "6 O (3 at 1.89 and 3 at 2.07 Å) [TiO₆ octahedron, angles 77 to 104°]", "O1": "1 Ti at 1.89 Å, 2 Cr at 2.00 and 2.04 Å and 1 Co at 2.24 Å", "O2": "2 Cr at 1.96 and 1.99 Å, 1 Co at 2.00 Å and 1 Ti at 2.07 Å"}, "shortest_distances_of_other_pairs_Å": {"Cr–Ti": 2.76, "Co–Cr": 2.86, "Co–Ti": 3.65, "Cr–Cr": 3.68}, "lowest_mixture_of_other_formulas": [{"formula": "CoCr2O4", "space_group": "Fd-3m", "share_of_atoms": 0.7, "formation_energy_eV_per_atom": -2.13, "structure_is_from": "the Materials Project"}, {"formula": "TiO2", "space_group": "I4_1/amd", "share_of_atoms": 0.3, "formation_energy_eV_per_atom": -3.301, "structure_is_from": "the Materials Project"}], "energy_above_that_mixture_meV_per_atom": 56}, "structure": {"cell": {"a": 5.038, "c": 13.668}, "sites": [["Co", "3a", 0, 0, 0], ["Cr", "3a", 0, 0, 0.2089], ["Cr", "3a", 0, 0, 0.7076], ["Ti", "3a", 0, 0, 0.5054], ["O", "9b", -0.0003, 0.3148, 0.1155], ["O", "9b", 0.0472, 0.6844, 0.2772]], "relaxed_in": "r²SCAN+U (U = 2.3 eV on Co, 1 eV on Cr and 1.4 eV on Ti)", "before_relaxation": {"source": "a calculated one from the Alexandria database", "space_group": "R3", "cell": {"a": 5.105, "c": 13.869}, "sites": [["Co", "3a", 0, 0, 0], ["Cr", "3a", 0, 0, 0.2092], ["Cr", "3a", 0, 0, 0.7076], ["Ti", "3a", 0, 0, 0.505], ["O", "9b", 0.0041, 0.3165, 0.115], ["O", "9b", 0.0455, 0.6796, 0.2766]]}}, "notes_on_the_results": {"notes": ["Through its 6 O, Co shares a face with 1 Cr, edges with 3 Cr, and corners with 3 Cr and 6 Ti. Through its 6 O, Cr1 shares a face with 1 Co, edges with 3 Ti, and corners with 3 Co and 6 Cr (Cr–O–Cr 133 to 138°). Through its 6 O, Cr2 shares a face with 1 Ti, edges with 3 Co, and corners with 6 Cr (Cr–O–Cr 133 to 138°) and 3 Ti. Through its 6 O, Ti shares a face with 1 Cr, edges with 3 Cr, and corners with 6 Co and 3 Cr.", "The TiO₂ in the mixture lies 8 meV per atom below its usual form, which is in space group P4_2/mnm (COD 9001681).", "Occupations of the d shells' natural orbitals, out of 1 for each spin, with U = 2.3 eV on Co and 1 eV on Cr and 1.4 eV on Ti: Co, majority 0.99 × 5 and minority 0.99 × 2, 0.12 × 2, 0.05; Cr1, majority 0.98 × 2, 0.97, 0.31 × 2 and minority 0.23 × 2, 0.10 × 2, 0.09; Cr2, majority 0.98 × 3, 0.32 × 2 and minority 0.23 × 2, 0.10, 0.08 × 2; Ti, 0.30 × 2, 0.17 × 3 in both spins.", "The electrons with a U may settle in several states, and this is the lowest that a search found in this cell.", "The band gap is indirect, from a point near k = (0.44, −0.35, 0.8) to a point near k = (0.07, 0.26, 1.03). At their nearest, the two edges' k-points lie 0.27 Å⁻¹ apart. Both edges of the gap belong to the majority spin. The least direct gap within one spin lies at a point near k = (0.03, 0.3, 0.97). Here k is in the reciprocal axes of the conventional cell."]}, "run_times": {"relaxation_and_ground_state": ["The learned potential PET-OMat, first guess at the structure, which DFT may not use (10 atoms): 8 s on 4 vCPUs (AMD EPYC).", "r²SCAN+U single point, 16 runs: from 9 s (10 atoms, 98 k-points, light settings) to 22 s (20 atoms, 49 k-points, spin-polarised, light settings) on 4 vCPUs (AMD EPYC), summing to 3.7 min.", "r²SCAN+U single point, 10 runs (spin-polarised): from 10 s to 21 s (both of those: 20 atoms, 64 k-points, light settings) on 16 vCPUs (AMD EPYC), summing to 2.8 min.", "r²SCAN+U search for the lowest filling of the orbitals, 2 runs (10 atoms, 3×3×3 k-mesh, spin-polarised, light settings): 11 to 41 s each on 4 vCPUs (AMD EPYC).", "r²SCAN+U relaxation, 2 runs (10 atoms, 98 k-points, spin-polarised, 6 steps): 8 to 13 s each on 16 vCPUs (AMD EPYC).", "r²SCAN+U single point with band energies, 3 runs (10 atoms, 432 k-points, spin-polarised): from 12 s (bands at 45 k-points) to 15 s (bands at 30 k-points) on 16 vCPUs (AMD EPYC), summing to 42 s.", "Together these used 80 vCPU-minutes."]}}